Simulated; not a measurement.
{"formula": "Hf2PS", "space_group": "R3m", "property": "Bader charges", "method": {"name": "r²SCAN, with Bader's analysis of the density", "program": "our DFT code", "known_error": "In our tests on over 100 crystals, our DFT code's and VASP's mean charges of an element differed by 0.01 e in the median, and by about 0.3 e at most, in perchlorates, where our DFT code's match a calculation with all the electrons."}, "notes": ["Sites are numbered by element in the order of the structure's list, and are given only where an element's atoms differ by 0.05 e or more.", "A Bader charge is not an oxidation state: in a salt it's usually smaller, and in an alloy it also counts how the atoms share the space.", "Our own script averages the atoms' charges, and gives any maximum of the density on a bond between two like atoms of a non-metal or metalloid to those atoms.", "Electrons between the atoms, as in an electride, count as an atom's unless the density has a maximum there.", "The values leave out spin–orbit coupling."], "values": {"mean_charges_e": {"Hf": 1.66, "P": -1.86, "S": -1.47}, "charges_of_unlike_sites_e": {"Hf1": 1.74, "Hf2": 1.58}, "mean_basin_volumes_Å3": {"Hf": 14.0, "P": 21.2, "S": 21.5}}, "structure": {"cell": {"a": 3.55, "c": 19.41}, "sites": [["Hf", "3a", 0, 0, 0], ["Hf", "3a", 0, 0, 0.1769], ["P", "3a", 0, 0, 0.5882], ["S", "3a", 0, 0, 0.4194]], "relaxed_in": "r²SCAN", "starting_structure": "a calculated one from the Alexandria database"}, "ground_state": {"method": "r²SCAN", "program": "our DFT code", "energy_above_hull_meV_per_atom": 159, "magnetic_order": "none"}, "run_times": {"this_property": ["Our DFT code, r²SCAN single point with Bader charges (4 atoms, 3,200 k-points): 54 s on 4 vCPUs (Intel Xeon)."]}}